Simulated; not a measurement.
{"formula": "CrSb3S8", "space_group": "R-3m", "property": "magnetic ground state among collinear orders", "method": {"name": "r²SCAN+rVV10", "program": "dft", "known_error": "On metals of V to Ni other than oxides and halides in our tests, it told rightly whether a magnet has a net moment or is an antiferromagnet in 82 of 96, made strong magnets' net moments 14% too large on average, and gave moments to 13 of 22 that have no magnetic order. Its competing phases and elements may have used one too. Put on one zero, their energies agreed within 0.13 meV per atom in nine of ten, but about one magnetic run in fifty ended in another state."}, "notes": ["The moments are spins alone, and a site's is that within a sphere whose radius is about 0.4 of its atom's shortest bond.", "A label such as S1 counts that element's sites, in the structure's order.", "The values with spin–orbit coupling rest on a further run, with no atom moved and the spins started along c. All the others leave it out.", "Moments that are too large can reverse the polarisation's sign, as they do in iron.", "In our tests, without rVV10, r²SCAN made most magnetic metals' net moments too large, a few by over half. A weak moment can be several times too large, and even a large one may not be real.", "Without a U, r²SCAN+rVV10 can turn an insulating sulfide or selenide with moments into a metal, as r²SCAN did GaV₄S₈ in our tests, though most such metals had no gap in HSE06 either."], "caution": "Some of these results are doubtful; see the notes after them.", "values": {"magnetic_order": "ferromagnetic", "kind_of_order_is_decided_in_this_method": true, "net_moment_μB_per_formula_unit": 1.93, "magnetisation_T": 0.085, "site_moments_μB": {"Cr": 2.47, "S1": -0.04, "S2": -0.08}, "spin_polarisation_at_fermi_level_percent": -5, "with_spin_orbit": {"sizes_of_spin_moments_μB": {"Cr": 2.46}, "net_spin_moment_μB_per_formula_unit": 1.82}, "without_it_on_the_same_k_points": {"sizes_of_spin_moments_μB": {"Cr": 2.46}, "net_spin_moment_μB_per_formula_unit": 1.83}, "list_of_orders": [{"order": "parallel spins", "energy_meV_per_magnetic_atom": 0}, {"order": "spins opposed in half of the Cr–Cr pairs at 7.21 Å", "energy_meV_per_magnetic_atom": 3.2}, {"order": "spins opposed in all of the Cr–Cr pairs at 7.21 Å", "energy_meV_per_magnetic_atom": 20}, {"order": "spins opposed in 1/3 of the Cr–Cr pairs at 7.21 Å", "energy_meV_per_magnetic_atom": 31}]}, "structure": {"cell": {"a": 7.24, "c": 17.618}, "sites": [["Cr", "3a", 0, 0, 0], ["Sb", "9e", 0.5, 0, 0], ["S", "6c", 0, 0, 0.245], ["S", "18h", 0.1556, 0.8444, 0.0798]], "relaxed_in": "r²SCAN+rVV10", "starting_structure": "a calculated one from the Alexandria database"}, "ground_state": {"method": "r²SCAN+rVV10", "program": "dft", "energy_above_hull_meV_per_atom": 46}, "notes_on_the_results": {"notes": ["By their coarse meshes of k-points, the list's energies can be several meV off.", "The polarisation is averaged over about 0.1 eV, and is negative since it favours the minority spin.", "This is the lowest state found from 12 collinear starts. The list's distances and energies, per Cr, are from rougher runs with fewer k-points, on the structure relaxed from parallel spins. With the two compared states relaxed and with the full k-points, the best other state of short period lies 17.9 meV per Cr higher. An order that turns over less often, as with two layers up and two down, lies closer to parallel spins, at +8.6 meV per Cr with the full k-points, but isn't counted as the best other state. The list leaves out further states, from +39 up."]}}